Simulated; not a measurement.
{"series": "A metal's adatom takes a ligand from the terrace and desorbs (the element that it takes: Cl; the atoms of that element that it already has: 1; its other ligands, which are O atoms: 1; the atoms of that element on the cell's terrace: 4)", "what_changes": "the metal and its face", "about": "These values are gathered from the members' own records, and the series may have further members that aren't given here. A pair of members is compared in the methods that have both. The methods disagree on it if two put it in opposite orders, each by more than any stated margin, and it's otherwise too close to tell if one is within that margin. Signs are counted likewise. A percentage is null where the mean size is within the margin. Agreement between methods doesn't show that they're right.", "quantities": [{"quantity": "the barrier to the ligand's uptake, from the lowest earlier minimum, in eV"}, {"quantity": "the reaction energy of the ligand's uptake, to the lowest adsorbed product found, in eV", "methods_and_checks": ["Plane-wave PAW DFT on slabs in the DFT code, with no zero-point terms. A learned potential proposed the structures, r²SCAN+rVV10 converged them, and any other method is a single point on those. This sort of step hasn't been checked against measurements. In a related check of 14 measured bonds of H, O, Cl and I atoms to metals, r²SCAN+rVV10 overbound by a mean 12% (28% in the four with a halogen), where RPBE erred by 5%. RPBE has no dispersion term, so can put a state that dispersion binds, as it does a large adsorbed molecule, far too high. The methods' agreement is therefore also counted without it."], "agreement": {"margin": 0.03, "all methods but RPBE": {"on_each_pair's_order": {"agree": 15, "disagree": 0}}, "all methods": {"on_each_pair's_order": {"agree": 11, "disagree": 2, "too_close_to_tell": 2}}, "rev-vdW-DF2 against r²SCAN+rVV10": {"on_each_pair's_order": {"agree": 15, "disagree": 0}, "mean_difference": -0.04, "mean_absolute_difference_as_percent_of_the_mean_size": 8.6}, "RPBE against r²SCAN+rVV10": {"on_each_pair's_order": {"agree": 11, "disagree": 2, "too_close_to_tell": 2}, "mean_difference": -0.118, "mean_absolute_difference_as_percent_of_the_mean_size": 33.9}}}, {"quantity": "the desorption energy of the lowest adsorbed product found, in eV", "methods_and_checks": ["Plane-wave PAW DFT on slabs in the DFT code, with no zero-point terms. A learned potential proposed the structures, r²SCAN+rVV10 converged them, and any other method is a single point on those. This sort of step hasn't been checked against measurements. In a related check of 14 measured bonds of H, O, Cl and I atoms to metals, r²SCAN+rVV10 overbound by a mean 12% (28% in the four with a halogen), where RPBE erred by 5%. RPBE has no dispersion term, so can put a state that dispersion binds, as it does a large adsorbed molecule, far too high. The methods' agreement is therefore also counted without it."], "agreement": {"margin": 0.03, "all methods but RPBE": {"on_each_pair's_order": {"agree": 14, "disagree": 1}}, "all methods": {"on_each_pair's_order": {"agree": 11, "disagree": 4}}, "rev-vdW-DF2 against r²SCAN+rVV10": {"on_each_pair's_order": {"agree": 14, "disagree": 1}, "mean_difference": -0.383, "mean_absolute_difference_as_percent_of_the_mean_size": 6.9}, "RPBE against r²SCAN+rVV10": {"on_each_pair's_order": {"agree": 11, "disagree": 4}, "mean_difference": -2.24, "mean_absolute_difference_as_percent_of_the_mean_size": 40.5}}}, {"quantity": "the reaction energy, to the product in the gas, in eV", "methods_and_checks": ["Plane-wave PAW DFT on slabs in the DFT code, with no zero-point terms. A learned potential proposed the structures, r²SCAN+rVV10 converged them, and any other method is a single point on those. This sort of step hasn't been checked against measurements. In a related check of 14 measured bonds of H, O, Cl and I atoms to metals, r²SCAN+rVV10 overbound by a mean 12% (28% in the four with a halogen), where RPBE erred by 5%. RPBE has no dispersion term, so can put a state that dispersion binds, as it does a large adsorbed molecule, far too high. The methods' agreement is therefore also counted without it."], "agreement": {"margin": 0.03, "all methods but RPBE": {"on_each_pair's_order": {"agree": 12, "disagree": 1, "too_close_to_tell": 2}}, "all methods": {"on_each_pair's_order": {"agree": 8, "disagree": 5, "too_close_to_tell": 2}}, "rev-vdW-DF2 against r²SCAN+rVV10": {"on_each_pair's_order": {"agree": 12, "disagree": 1, "too_close_to_tell": 2}, "mean_difference": -0.422, "mean_absolute_difference_as_percent_of_the_mean_size": 7.0}, "RPBE against r²SCAN+rVV10": {"on_each_pair's_order": {"agree": 8, "disagree": 4, "too_close_to_tell": 3}, "mean_difference": -2.35, "mean_absolute_difference_as_percent_of_the_mean_size": 39.3}}}]}